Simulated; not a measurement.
{"series": "A radical breaks one of a surface atom's bonds (the etchant: H; the surface: α-cristobalite SiO₂(101) with 4.9 single silanols per nm²; the site: 1; the atom's end groups: F; the atom's bonds to the solid: 3; the atom that the radical attacks: the reacting one; the kind of bond: one to the solid)", "what_changes": "the atom's replaced neighbours, and where an atom has unlike bonds the one that breaks", "about": "These values are gathered from the members' own records, and the series may have further members that aren't given here. A pair of members is compared in the methods that have both. The methods disagree on it if two put it in opposite orders, each by more than any stated margin, and it's otherwise too close to tell if one is within that margin. Signs are counted likewise. A percentage is null where the mean size is within the margin. Agreement between methods doesn't show that they're right.", "quantities": [{"quantity": "the barrier from the lowest earlier minimum on the surface to the saddle, in eV", "methods_and_checks": ["Plane-wave PAW DFT on slabs in the DFT code, with no zero-point terms. A learned potential proposed the structures, r²SCAN+rVV10 converged them, and any other method is a single point on those. For five abstractions of H from silanes and germane by H or Br atoms in the gas, whose measured activation energies are 0.03 to 0.22 eV, r²SCAN+rVV10 and HSE06-D3(BJ) gave no barrier, and CCSD(T) on r²SCAN+rVV10's paths was 67% too low, so all missed our mark. The highest step of one atom's removal didn't predict the measured activation energies of eight whole etches of Si and SiO₂, and missed our mark. Three of those, all by halogens or their atoms, had a stage for which no path to a stable product was found, and the other five were off by 0.8 eV on average (about 80%). RPBE has no dispersion term, so can put a state that dispersion binds, as it does a large adsorbed molecule, far too high. The methods' agreement is therefore also counted without it. A value “on a cluster” is a hybrid's on the slab, corrected to the named method on a cluster that is cut from it, and so isn't independent of that hybrid's."], "members": [{"member": "1 CH₂, bond to *CH₂ (a back bond)", "note": "Its own record lists a doubt.", "r²SCAN+rVV10": 0.78, "CCSD(T) on a cluster": 1.02, "HSE06-D3(BJ)": 0.93, "rev-vdW-DF2": 0.7, "RPBE": 0.84, "ωB97M-V": 0.94}, {"member": "1 NH, bond to *NH (a back bond)", "note": "Its own record lists a doubt. Its saddle is very loose, or another motion's.", "r²SCAN+rVV10": 1.61, "CCSD(T) on a cluster": 1.71, "HSE06-D3(BJ)": 1.74, "rev-vdW-DF2": 1.57, "RPBE": 1.72, "ωB97M-V": 1.66}, {"member": "2 CH₂, bond to *CH₂ (a back bond)", "note": "Its own record lists a doubt.", "r²SCAN+rVV10": 0.65, "CCSD(T) on a cluster": 0.86, "HSE06-D3(BJ)": 0.79, "rev-vdW-DF2": 0.56, "RPBE": 0.66, "ωB97M-V": 0.82}, {"member": "2 NH, bond to *NH (a back bond)", "note": "Its own record lists a doubt.", "r²SCAN+rVV10": 1.21, "CCSD(T) on a cluster": 1.34, "HSE06-D3(BJ)": 1.34, "rev-vdW-DF2": 1.18, "RPBE": 1.28, "ωB97M-V": 1.26}, {"member": "3 NH, bond to *NH (a back bond)", "note": "Its path reached no stable product."}], "agreement": {"margin": 0.03, "all methods but CCSD(T) on a cluster and RPBE": {"on_each_member's_sign": {"agree": 4, "disagree": 0}, "on_each_pair's_order": {"agree": 6, "disagree": 0}}, "all methods": {"on_each_member's_sign": {"agree": 4, "disagree": 0}, "on_each_pair's_order": {"agree": 6, "disagree": 0}}, "HSE06-D3(BJ) against r²SCAN+rVV10": {"on_each_member's_sign": {"agree": 4, "disagree": 0}, "on_each_pair's_order": {"agree": 6, "disagree": 0}, "mean_difference": 0.138, "mean_absolute_difference_as_percent_of_the_mean_size": 12.9, "mean_absolute_difference_in_changes_between_members_as_percent_of_their_mean_size": 2.1}, "rev-vdW-DF2 against r²SCAN+rVV10": {"on_each_member's_sign": {"agree": 4, "disagree": 0}, "on_each_pair's_order": {"agree": 6, "disagree": 0}, "mean_difference": -0.06, "mean_absolute_difference_as_percent_of_the_mean_size": 5.6, "mean_absolute_difference_in_changes_between_members_as_percent_of_their_mean_size": 6.6}, "ωB97M-V against r²SCAN+rVV10": {"on_each_member's_sign": {"agree": 4, "disagree": 0}, "on_each_pair's_order": {"agree": 6, "disagree": 0}, "mean_difference": 0.107, "mean_absolute_difference_as_percent_of_the_mean_size": 10.1, "mean_absolute_difference_in_changes_between_members_as_percent_of_their_mean_size": 14.2}, "CCSD(T) on a cluster against r²SCAN+rVV10": {"on_each_member's_sign": {"agree": 4, "disagree": 0}, "on_each_pair's_order": {"agree": 6, "disagree": 0}, "mean_difference": 0.17, "mean_absolute_difference_as_percent_of_the_mean_size": 16.0, "mean_absolute_difference_in_changes_between_members_as_percent_of_their_mean_size": 15.1}, "RPBE against r²SCAN+rVV10": {"on_each_member's_sign": {"agree": 4, "disagree": 0}, "on_each_pair's_order": {"agree": 6, "disagree": 0}, "mean_difference": 0.0625, "mean_absolute_difference_as_percent_of_the_mean_size": 5.9, "mean_absolute_difference_in_changes_between_members_as_percent_of_their_mean_size": 9.4}}}, {"quantity": "the largest rise on the whole way from the reactants to the products, any desorption included, in eV", "methods_and_checks": ["Plane-wave PAW DFT on slabs in the DFT code, with no zero-point terms. A learned potential proposed the structures, r²SCAN+rVV10 converged them, and any other method is a single point on those. For five abstractions of H from silanes and germane by H or Br atoms in the gas, whose measured activation energies are 0.03 to 0.22 eV, r²SCAN+rVV10 and HSE06-D3(BJ) gave no barrier, and CCSD(T) on r²SCAN+rVV10's paths was 67% too low, so all missed our mark. The highest step of one atom's removal didn't predict the measured activation energies of eight whole etches of Si and SiO₂, and missed our mark. Three of those, all by halogens or their atoms, had a stage for which no path to a stable product was found, and the other five were off by 0.8 eV on average (about 80%). RPBE has no dispersion term, so can put a state that dispersion binds, as it does a large adsorbed molecule, far too high. The methods' agreement is therefore also counted without it. A value “on a cluster” is a hybrid's on the slab, corrected to the named method on a cluster that is cut from it, and so isn't independent of that hybrid's."], "members": [{"member": "1 CH₂, bond to *CH₂ (a back bond)", "note": "Its own record lists a doubt.", "r²SCAN+rVV10": 0.78, "CCSD(T) on a cluster": 1.02, "HSE06-D3(BJ)": 0.93, "rev-vdW-DF2": 0.7, "RPBE": 0.9, "ωB97M-V": 0.98}, {"member": "1 NH, bond to *NH (a back bond)", "note": "Its own record lists a doubt. Its saddle is very loose, or another motion's.", "r²SCAN+rVV10": 1.61, "CCSD(T) on a cluster": 1.72, "HSE06-D3(BJ)": 1.74, "rev-vdW-DF2": 1.57, "RPBE": 1.77, "ωB97M-V": 1.68}, {"member": "2 CH₂, bond to *CH₂ (a back bond)", "note": "Its own record lists a doubt.", "r²SCAN+rVV10": 0.65, "CCSD(T) on a cluster": 0.89, "HSE06-D3(BJ)": 0.79, "rev-vdW-DF2": 0.56, "RPBE": 0.71, "ωB97M-V": 0.86}, {"member": "2 NH, bond to *NH (a back bond)", "note": "Its own record lists a doubt.", "r²SCAN+rVV10": 1.21, "CCSD(T) on a cluster": 1.34, "HSE06-D3(BJ)": 1.34, "rev-vdW-DF2": 1.18, "RPBE": 1.36, "ωB97M-V": 1.29}, {"member": "3 NH, bond to *NH (a back bond)", "note": "Its path reached no stable product."}], "agreement": {"margin": 0.03, "all methods but CCSD(T) on a cluster and RPBE": {"on_each_member's_sign": {"agree": 4, "disagree": 0}, "on_each_pair's_order": {"agree": 6, "disagree": 0}}, "all methods": {"on_each_member's_sign": {"agree": 4, "disagree": 0}, "on_each_pair's_order": {"agree": 6, "disagree": 0}}, "HSE06-D3(BJ) against r²SCAN+rVV10": {"on_each_member's_sign": {"agree": 4, "disagree": 0}, "on_each_pair's_order": {"agree": 6, "disagree": 0}, "mean_difference": 0.138, "mean_absolute_difference_as_percent_of_the_mean_size": 12.9, "mean_absolute_difference_in_changes_between_members_as_percent_of_their_mean_size": 2.1}, "rev-vdW-DF2 against r²SCAN+rVV10": {"on_each_member's_sign": {"agree": 4, "disagree": 0}, "on_each_pair's_order": {"agree": 6, "disagree": 0}, "mean_difference": -0.06, "mean_absolute_difference_as_percent_of_the_mean_size": 5.6, "mean_absolute_difference_in_changes_between_members_as_percent_of_their_mean_size": 6.6}, "ωB97M-V against r²SCAN+rVV10": {"on_each_member's_sign": {"agree": 4, "disagree": 0}, "on_each_pair's_order": {"agree": 6, "disagree": 0}, "mean_difference": 0.14, "mean_absolute_difference_as_percent_of_the_mean_size": 13.2, "mean_absolute_difference_in_changes_between_members_as_percent_of_their_mean_size": 16.3}, "CCSD(T) on a cluster against r²SCAN+rVV10": {"on_each_member's_sign": {"agree": 4, "disagree": 0}, "on_each_pair's_order": {"agree": 6, "disagree": 0}, "mean_difference": 0.18, "mean_absolute_difference_as_percent_of_the_mean_size": 16.9, "mean_absolute_difference_in_changes_between_members_as_percent_of_their_mean_size": 15.1}, "RPBE against r²SCAN+rVV10": {"on_each_member's_sign": {"agree": 4, "disagree": 0}, "on_each_pair's_order": {"agree": 6, "disagree": 0}, "mean_difference": 0.122, "mean_absolute_difference_as_percent_of_the_mean_size": 11.5, "mean_absolute_difference_in_changes_between_members_as_percent_of_their_mean_size": 10.0}}}, {"quantity": "the saddle's energy from the gas, in eV", "methods_and_checks": ["Plane-wave PAW DFT on slabs in the DFT code, with no zero-point terms. A learned potential proposed the structures, r²SCAN+rVV10 converged them, and any other method is a single point on those. For five abstractions of H from silanes and germane by H or Br atoms in the gas, whose measured activation energies are 0.03 to 0.22 eV, r²SCAN+rVV10 and HSE06-D3(BJ) gave no barrier, and CCSD(T) on r²SCAN+rVV10's paths was 67% too low, so all missed our mark. The highest step of one atom's removal didn't predict the measured activation energies of eight whole etches of Si and SiO₂, and missed our mark. Three of those, all by halogens or their atoms, had a stage for which no path to a stable product was found, and the other five were off by 0.8 eV on average (about 80%). RPBE has no dispersion term, so can put a state that dispersion binds, as it does a large adsorbed molecule, far too high. The methods' agreement is therefore also counted without it. A value “on a cluster” is a hybrid's on the slab, corrected to the named method on a cluster that is cut from it, and so isn't independent of that hybrid's."], "members": [{"member": "1 CH₂, bond to *CH₂ (a back bond)", "note": "Its own record lists a doubt.", "r²SCAN+rVV10": 0.71, "CCSD(T) on a cluster": 1.02, "HSE06-D3(BJ)": 0.9, "rev-vdW-DF2": 0.64, "RPBE": 0.9, "ωB97M-V": 0.98}, {"member": "1 NH, bond to *NH (a back bond)", "note": "Its own record lists a doubt. Its saddle is very loose, or another motion's.", "r²SCAN+rVV10": 1.54, "CCSD(T) on a cluster": 1.7, "HSE06-D3(BJ)": 1.7, "rev-vdW-DF2": 1.5, "RPBE": 1.77, "ωB97M-V": 1.68}, {"member": "2 CH₂, bond to *CH₂ (a back bond)", "note": "Its own record lists a doubt.", "r²SCAN+rVV10": 0.55, "CCSD(T) on a cluster": 0.89, "HSE06-D3(BJ)": 0.74, "rev-vdW-DF2": 0.46, "RPBE": 0.71, "ωB97M-V": 0.86}, {"member": "2 NH, bond to *NH (a back bond)", "note": "Its own record lists a doubt.", "r²SCAN+rVV10": 1.12, "CCSD(T) on a cluster": 1.34, "HSE06-D3(BJ)": 1.3, "rev-vdW-DF2": 1.1, "RPBE": 1.36, "ωB97M-V": 1.29}, {"member": "3 NH, bond to *NH (a back bond)", "note": "Its path reached no stable product."}], "agreement": {"margin": 0.03, "all methods but CCSD(T) on a cluster and RPBE": {"on_each_member's_sign": {"agree": 4, "disagree": 0}, "on_each_pair's_order": {"agree": 6, "disagree": 0}}, "all methods": {"on_each_member's_sign": {"agree": 4, "disagree": 0}, "on_each_pair's_order": {"agree": 6, "disagree": 0}}, "HSE06-D3(BJ) against r²SCAN+rVV10": {"on_each_member's_sign": {"agree": 4, "disagree": 0}, "on_each_pair's_order": {"agree": 6, "disagree": 0}, "mean_difference": 0.18, "mean_absolute_difference_as_percent_of_the_mean_size": 18.4, "mean_absolute_difference_in_changes_between_members_as_percent_of_their_mean_size": 3.0}, "rev-vdW-DF2 against r²SCAN+rVV10": {"on_each_member's_sign": {"agree": 4, "disagree": 0}, "on_each_pair's_order": {"agree": 6, "disagree": 0}, "mean_difference": -0.055, "mean_absolute_difference_as_percent_of_the_mean_size": 5.6, "mean_absolute_difference_in_changes_between_members_as_percent_of_their_mean_size": 7.1}, "ωB97M-V against r²SCAN+rVV10": {"on_each_member's_sign": {"agree": 4, "disagree": 0}, "on_each_pair's_order": {"agree": 6, "disagree": 0}, "mean_difference": 0.222, "mean_absolute_difference_as_percent_of_the_mean_size": 22.7, "mean_absolute_difference_in_changes_between_members_as_percent_of_their_mean_size": 18.0}, "CCSD(T) on a cluster against r²SCAN+rVV10": {"on_each_member's_sign": {"agree": 4, "disagree": 0}, "on_each_pair's_order": {"agree": 6, "disagree": 0}, "mean_difference": 0.257, "mean_absolute_difference_as_percent_of_the_mean_size": 26.3, "mean_absolute_difference_in_changes_between_members_as_percent_of_their_mean_size": 18.6}, "RPBE against r²SCAN+rVV10": {"on_each_member's_sign": {"agree": 4, "disagree": 0}, "on_each_pair's_order": {"agree": 6, "disagree": 0}, "mean_difference": 0.205, "mean_absolute_difference_as_percent_of_the_mean_size": 20.9, "mean_absolute_difference_in_changes_between_members_as_percent_of_their_mean_size": 8.3}}}, {"quantity": "the adsorption energy, in eV", "methods_and_checks": ["Plane-wave PAW DFT on slabs in the DFT code, with no zero-point terms. A learned potential proposed the structures, r²SCAN+rVV10 converged them, and any other method is a single point on those. For five abstractions of H from silanes and germane by H or Br atoms in the gas, whose measured activation energies are 0.03 to 0.22 eV, r²SCAN+rVV10 and HSE06-D3(BJ) gave no barrier, and CCSD(T) on r²SCAN+rVV10's paths was 67% too low, so all missed our mark. The highest step of one atom's removal didn't predict the measured activation energies of eight whole etches of Si and SiO₂, and missed our mark. Three of those, all by halogens or their atoms, had a stage for which no path to a stable product was found, and the other five were off by 0.8 eV on average (about 80%). RPBE has no dispersion term, so can put a state that dispersion binds, as it does a large adsorbed molecule, far too high. The methods' agreement is therefore also counted without it. A value “on a cluster” is a hybrid's on the slab, corrected to the named method on a cluster that is cut from it, and so isn't independent of that hybrid's."], "members": [{"member": "1 CH₂, bond to *CH₂ (a back bond)", "note": "Its own record lists a doubt.", "r²SCAN+rVV10": -0.07, "CCSD(T) on a cluster": 0.01, "HSE06-D3(BJ)": -0.03, "rev-vdW-DF2": -0.06, "RPBE": 0.06, "ωB97M-V": 0.04}, {"member": "1 NH, bond to *NH (a back bond)", "note": "Its own record lists a doubt.", "r²SCAN+rVV10": -0.08, "CCSD(T) on a cluster": -0.01, "HSE06-D3(BJ)": -0.04, "rev-vdW-DF2": -0.07, "RPBE": 0.06, "ωB97M-V": 0.02}, {"member": "2 CH₂, bond to *CH₂ (a back bond)", "note": "Its own record lists a doubt.", "r²SCAN+rVV10": -0.1, "CCSD(T) on a cluster": 0.02, "HSE06-D3(BJ)": -0.05, "rev-vdW-DF2": -0.1, "RPBE": 0.05, "ωB97M-V": 0.04}, {"member": "2 NH, bond to *NH (a back bond)", "note": "Its own record lists a doubt.", "r²SCAN+rVV10": -0.09, "CCSD(T) on a cluster": -0.01, "HSE06-D3(BJ)": -0.04, "rev-vdW-DF2": -0.08, "RPBE": 0.08, "ωB97M-V": 0.03}, {"member": "3 NH, bond to *NH (a back bond)", "note": "Its own record lists a doubt.", "r²SCAN+rVV10": -0.1, "CCSD(T) on a cluster": -0.03, "HSE06-D3(BJ)": -0.04, "rev-vdW-DF2": -0.08, "RPBE": 0.08, "ωB97M-V on a cluster": 0.01}], "agreement": {"margin": 0.03, "all methods but CCSD(T) on a cluster and RPBE and ωB97M-V on a cluster": {"on_each_member's_sign": {"agree": 1, "disagree": 2, "too_close_to_tell": 2}, "on_each_pair's_order": {"agree": 0, "disagree": 0, "too_close_to_tell": 10}}, "all methods": {"on_each_member's_sign": {"agree": 0, "disagree": 5}, "on_each_pair's_order": {"agree": 0, "disagree": 0, "too_close_to_tell": 10}}, "HSE06-D3(BJ) against r²SCAN+rVV10": {"on_each_member's_sign": {"agree": 4, "disagree": 0, "too_close_to_tell": 1}, "on_each_pair's_order": {"agree": 0, "disagree": 0, "too_close_to_tell": 10}, "mean_difference": 0.048, "mean_absolute_difference_as_percent_of_the_mean_size": 54.5, "mean_absolute_difference_in_changes_between_members_as_percent_of_their_mean_size": null}, "rev-vdW-DF2 against r²SCAN+rVV10": {"on_each_member's_sign": {"agree": 5, "disagree": 0}, "on_each_pair's_order": {"agree": 0, "disagree": 0, "too_close_to_tell": 10}, "mean_difference": 0.01, "mean_absolute_difference_as_percent_of_the_mean_size": 11.4, "mean_absolute_difference_in_changes_between_members_as_percent_of_their_mean_size": null}, "ωB97M-V against r²SCAN+rVV10": {"on_each_member's_sign": {"agree": 0, "disagree": 2, "too_close_to_tell": 2}, "on_each_pair's_order": {"agree": 0, "disagree": 0, "too_close_to_tell": 6}, "mean_difference": 0.118, "mean_absolute_difference_as_percent_of_the_mean_size": 138.2, "mean_absolute_difference_in_changes_between_members_as_percent_of_their_mean_size": null}, "CCSD(T) on a cluster against r²SCAN+rVV10": {"on_each_member's_sign": {"agree": 0, "disagree": 0, "too_close_to_tell": 5}, "on_each_pair's_order": {"agree": 0, "disagree": 0, "too_close_to_tell": 10}, "mean_difference": 0.084, "mean_absolute_difference_as_percent_of_the_mean_size": 95.5, "mean_absolute_difference_in_changes_between_members_as_percent_of_their_mean_size": null}, "RPBE against r²SCAN+rVV10": {"on_each_member's_sign": {"agree": 0, "disagree": 5}, "on_each_pair's_order": {"agree": 0, "disagree": 0, "too_close_to_tell": 10}, "mean_difference": 0.154, "mean_absolute_difference_as_percent_of_the_mean_size": 175.0, "mean_absolute_difference_in_changes_between_members_as_percent_of_their_mean_size": null}}}, {"quantity": "the reaction energy, in eV", "methods_and_checks": ["Plane-wave PAW DFT on slabs in the DFT code, with no zero-point terms. A learned potential proposed the structures, r²SCAN+rVV10 converged them, and any other method is a single point on those. For five abstractions of H from silanes and germane by H or Br atoms in the gas, whose measured activation energies are 0.03 to 0.22 eV, r²SCAN+rVV10 and HSE06-D3(BJ) gave no barrier, and CCSD(T) on r²SCAN+rVV10's paths was 67% too low, so all missed our mark. The highest step of one atom's removal didn't predict the measured activation energies of eight whole etches of Si and SiO₂, and missed our mark. Three of those, all by halogens or their atoms, had a stage for which no path to a stable product was found, and the other five were off by 0.8 eV on average (about 80%). RPBE has no dispersion term, so can put a state that dispersion binds, as it does a large adsorbed molecule, far too high. The methods' agreement is therefore also counted without it. A value “on a cluster” is a hybrid's on the slab, corrected to the named method on a cluster that is cut from it, and so isn't independent of that hybrid's."], "members": [{"member": "1 CH₂, bond to *CH₂ (a back bond)", "note": "Its own record lists a doubt.", "r²SCAN+rVV10": 0.3, "CCSD(T) on a cluster": 0.41, "HSE06-D3(BJ)": 0.5, "rev-vdW-DF2": 0.36, "RPBE": 0.72, "ωB97M-V": 0.46}, {"member": "1 NH, bond to *NH (a back bond)", "note": "Its own record lists a doubt.", "r²SCAN+rVV10": 1.51, "CCSD(T) on a cluster": 1.71, "HSE06-D3(BJ)": 1.68, "rev-vdW-DF2": 1.45, "RPBE": 1.74, "ωB97M-V": 1.68}, {"member": "2 CH₂, bond to *CH₂ (a back bond)", "note": "Its own record lists a doubt.", "r²SCAN+rVV10": 0.06, "CCSD(T) on a cluster": 0.17, "HSE06-D3(BJ)": 0.27, "rev-vdW-DF2": 0.13, "RPBE": 0.46, "ωB97M-V": 0.22}, {"member": "2 NH, bond to *NH (a back bond)", "note": "Its own record lists a doubt.", "r²SCAN+rVV10": 1.1, "CCSD(T) on a cluster": 1.31, "HSE06-D3(BJ)": 1.28, "rev-vdW-DF2": 1.08, "RPBE": 1.35, "ωB97M-V": 1.28}, {"member": "3 NH, bond to *NH (a back bond)", "note": "Its path reached no stable product."}], "agreement": {"margin": 0.03, "all methods but CCSD(T) on a cluster and RPBE": {"on_each_member's_sign": {"agree": 4, "disagree": 0}, "on_each_pair's_order": {"agree": 6, "disagree": 0}}, "all methods": {"on_each_member's_sign": {"agree": 4, "disagree": 0}, "on_each_pair's_order": {"agree": 6, "disagree": 0}}, "HSE06-D3(BJ) against r²SCAN+rVV10": {"on_each_member's_sign": {"agree": 4, "disagree": 0}, "on_each_pair's_order": {"agree": 6, "disagree": 0}, "mean_difference": 0.19, "mean_absolute_difference_as_percent_of_the_mean_size": 25.6, "mean_absolute_difference_in_changes_between_members_as_percent_of_their_mean_size": 2.7}, "rev-vdW-DF2 against r²SCAN+rVV10": {"on_each_member's_sign": {"agree": 4, "disagree": 0}, "on_each_pair's_order": {"agree": 6, "disagree": 0}, "mean_difference": 0.0125, "mean_absolute_difference_as_percent_of_the_mean_size": 7.1, "mean_absolute_difference_in_changes_between_members_as_percent_of_their_mean_size": 9.1}, "ωB97M-V against r²SCAN+rVV10": {"on_each_member's_sign": {"agree": 4, "disagree": 0}, "on_each_pair's_order": {"agree": 6, "disagree": 0}, "mean_difference": 0.167, "mean_absolute_difference_as_percent_of_the_mean_size": 22.6, "mean_absolute_difference_in_changes_between_members_as_percent_of_their_mean_size": 1.4}, "CCSD(T) on a cluster against r²SCAN+rVV10": {"on_each_member's_sign": {"agree": 4, "disagree": 0}, "on_each_pair's_order": {"agree": 6, "disagree": 0}, "mean_difference": 0.157, "mean_absolute_difference_as_percent_of_the_mean_size": 21.2, "mean_absolute_difference_in_changes_between_members_as_percent_of_their_mean_size": 7.6}, "RPBE against r²SCAN+rVV10": {"on_each_member's_sign": {"agree": 4, "disagree": 0}, "on_each_pair's_order": {"agree": 6, "disagree": 0}, "mean_difference": 0.325, "mean_absolute_difference_as_percent_of_the_mean_size": 43.8, "mean_absolute_difference_in_changes_between_members_as_percent_of_their_mean_size": 14.0}}}]}